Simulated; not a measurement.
{"formula": "Sr2RhZn3", "space_group": "Pmm2", "property": "plasma frequency and Fermi velocity", "method": {"name": "r²SCAN", "program": "The DFT code and BoltzTraP2 26.3.1", "known_error": "In our tests on 28 metals, its plasma frequencies missed the measured ones by 13% in the median and were mostly too high, most of all in the magnets Fe and FeSn, at 1.7 and 2.6 times the measured."}, "notes": ["BoltzTraP2 interpolated the bands from 630 irreducible k-points. The sums over the Fermi surface are at 300 K, without spin–orbit coupling. The plasma frequency is Drude's, unscreened. All electrons are taken to have one mean free path λ, which isn't calculated. Correlations that make electrons heavier are left out."], "values": {"plasma_frequency_eV": 4.58, "rms_fermi_velocity_1e5_m_per_s": 6.68, "resistivity_times_mean_free_path_1e-16_ohm_m2": 16.6, "lowest_plasma_frequency_eV": 4.09, "highest_plasma_frequency_eV": 5.21, "resistivity_times_mean_free_path_along_best_axis_1e-16_ohm_m2": 13.0, "resistivity_times_mean_free_path_along_worst_axis_1e-16_ohm_m2": 20.6}, "structure": {"cell": {"a": 4.409, "b": 4.314, "c": 7.618}, "sites": [["Sr", "1a", 0, 0, 0], ["Sr", "1b", 0, 0.5, 0.4644], ["Rh", "1c", 0.5, 0, 0.3127], ["Zn", "1c", 0.5, 0, 0.6371], ["Zn", "1d", 0.5, 0.5, 0.1517], ["Zn", "1d", 0.5, 0.5, 0.8146]], "relaxed_in": "r²SCAN", "starting_structure": "a calculated one from the Alexandria database"}, "ground_state": {"method": "r²SCAN", "program": "dft", "energy_above_hull_meV_per_atom": 38, "magnetic_order": "none"}, "notes_on_the_results": {"notes": ["The plasma frequency is 5.21 eV along b, 4.35 along c and 4.09 along a, with a root mean square of 4.58. On their own k-mesh, these sums have 0.43 states per eV and atom at the Fermi level.", "The resistivity times λ is 13.0 × 10⁻¹⁶ Ω m² along b, 18.0 along c and 20.6 along a, with a harmonic mean of 16.6."]}, "run_times": {"this_property": ["r²SCAN single point with band energies (6 atoms, 300 k-points, bands at 100 k-points): 23 s on 4 vCPUs (AMD EPYC).", "r²SCAN single point with band energies, 4 runs (6 atoms, 300 k-points): from 11 s (bands at 630 k-points) to 14 s (bands at 320 k-points) on 16 vCPUs (AMD EPYC), summing to 51 s.", "BoltzTraP2, band interpolation and Boltzmann transport, 3 runs (6 atoms, 5 bands): from 7 s (252 irreducible k-points) to 11 s (630 irreducible k-points) on 4 vCPUs (AMD EPYC), summing to 27 s.", "Together these used 17 vCPU-minutes."]}}